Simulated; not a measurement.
{"material": "Cr₂AlC on Si(111)", "family": "metallic compounds on silicon and germanium", "design": {"semiconductor": "Si", "face": "(111)", "contact": "Cr2AlC"}, "method": "Our DFT code. The contact is strained by up to 7% to fit the semiconductor's face, in up to eight orientations. For each, the learned potential PET-MAD searches where the two crystals end and how their outer atoms lie. Cells are ranked by its interface energy plus its energy for straining 1 nm of the contact. The lowest four, of those within 0.4 J/m² of the lowest, are relaxed in r²SCAN with PAW at 480 eV. Each alternates semiconductor and contact, with no vacuum and two interfaces, which are searched separately. Unless the face is polar, its barrier is the mean of the two. The electrostatic potential in the semiconductor's middle places the bulk's HSE06 band edges against r²SCAN's Fermi level, and the result is the mean over the cells. A cell's k-mesh is shifted to leave out the zone's centre and its other high-symmetry points, so that r²SCAN's narrow gap holds the Fermi level back less. VASP supplied the edges' small steps from the k-mesh to the true extrema, and the valence edge's rise by spin–orbit coupling.", "check_against_measurements": {"summary": "This method failed its comparison with measurements on such contacts. Against published barriers of 12 compound contacts on Si and Ge, half of them sputtered nitrides and most with one reading, it was 0.30 eV off (root mean square). The difference between two contacts was 0.36 eV off, which is worse than the 0.26 eV of predicting none, and had the right sign in only 7 of 18 pairs that differ by 0.2 eV or more. Three of the nitrides, including the worst miss, had an amorphous layer at the interface, which the calculation lacks, but it fails without them too. SiGe and interface energies are unchecked. So these values are this method's, and aren't known to be a real contact's.", "properties": {}}, "no_result": "3 of its 3 cells gave no result, as their electrons didn't reach self-consistency, their distances or energies were impossible, or their runs were lost.", "run_times": ["structure search with the learned potential PET-MAD, 3 runs (166 to 302 atoms): 1,222 to 2,204 s each on 16 vCPUs (AMD EPYC)."]}